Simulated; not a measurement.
{"formula": "LiErW2O8", "space_group": "P2/c", "property": "lattice thermal conductivity", "of": {"temperature_K": 300}, "method": {"name": "the phonons' Boltzmann equation with three-phonon, four-phonon and isotope scattering, and wave-like tunnelling between branches, on forces from r²SCAN", "program": "Our DFT code, phono3py 4.13 and FourPhonon 1.3, with our own scripts for the force constants", "known_error": "In our test of r²SCAN near 300 K on 7 crystals with such strongly damped phonons, it was typically a factor of 1.4 from the measured value, and mostly too low."}, "notes": ["The crystal is taken as perfectly ordered, and any mixing of its elements on one kind of site, as in a solid solution, would usually lower the conductivity, and greatly if their masses differ widely.", "The conductivity is a mean over directions, for the perfect lattice as it is at 0 K, whether or not that survives to this temperature.", "The force constants were fitted to the forces in 70 randomly displaced supercells, with Born charges found by perturbation theory in our DFT code with r²SCAN.", "The strongest bonds set the cubic forces' share, which says little of a loosely held atom.", "The carriers' medians are weighted by the heat that each mode carries, and that of the free path needn't be the product of the other two. These medians follow whichever modes still carry the heat, so more scattering can raise them.", "Branches are counted from the lowest at each wavevector.", "The phonons' mesh has 315 wavevectors, and a listed mode's share of the heat is that of all its equivalent wavevectors together. The modes nearest Γ also stand for the longer waves that the mesh misses, so their shares, and those of the lowest frequencies, depend on the mesh.", "Tunnelling between branches is in the conductivity, and is left out of the shares of the heat and of the medians.", "The 4f levels of Er, which scatter phonons and hold heat in a real crystal, are left out.", "An element's sites are numbered in the order in which the structure lists them.", "Wavevectors q are in the reciprocal axes of the conventional cell.", "Our tests of these vibrations against measurement had no crystal with a partly filled 4f shell in the core.", "The values leave out spin–orbit coupling.", "The remaining notes are on the crystal's structure and ground state.", "Er is calculated as trivalent, with its 4f electrons held in the core, so their moment and levels are left out. Its PAW file is pslibrary's, regenerated with an added f projector that was set by agreement with VASP.", "The gap in r²SCAN is usually too narrow, but the 4f levels that are left out, above all Pr's and Tb's, can really lie inside a wide gap, and make the real one narrower still.", "The ground state's values with spin–orbit coupling are our DFT code's without it, plus the changes that VASP finds in r²SCAN, since our DFT code can't add it with our PAW files that hold 4f electrons in the core."], "caution": "Some of these results are doubtful; see the notes after them.", "structure": {"cell": {"a": 4.97, "b": 5.845, "c": 10.838, "beta": 114.23}, "sites": [["Li", "2e", 0, 0.2657, 0.25], ["Er", "2f", 0.5, 0.6892, 0.25], ["W", "4g", 0.2657, 0.181, 0.0169], ["O", "4g", 0.1513, 0.1079, 0.5964], ["O", "4g", 0.2275, 0.3739, 0.1354], ["O", "4g", 0.2848, 0.3675, 0.89], ["O", "4g", 0.35, 0.089, 0.3869]], "relaxed_in": "r²SCAN", "starting_structure": "a calculated one from the Materials Project"}, "values": {"conductivity_W_per_m_K": 1.7, "conductivity_by_axis_W_per_m_K": {"a": 2.3, "b": 1.2, "c": 1.7}, "principal_conductivities_W_per_m_K": [1.2, 1.6, 2.3], "isotopically_pure_conductivity_W_per_m_K": 1.7, "conductivity_in_100_nm_grains_W_per_m_K": 1.5, "conductivity_by_axis_within_one_100_nm_grain_W_per_m_K": {"a": 2.1, "b": 1.1, "c": 1.6}, "frequency_below_which_heat_is_carried_in_100_nm_grains_cm-1": {"50%": 70, "90%": 444}, "percent_of_heat_by_the_lowest_three_branches_in_100_nm_grains": 35, "lattice_thermal_diffusivity_mm2_per_s": 0.66, "isochoric_heat_capacity_MJ_per_m3_K": 2.57, "heat_carriers": {"median_free_path_nm": 4.0, "median_speed_km_per_s": 1.9, "median_lifetime_ps": 2.3, "percent_of_heat_capacity_that_carries_half_the_heat": 2.9}, "frequency_below_which_heat_is_carried_cm-1": {"50%": 62, "90%": 392}, "percent_of_heat_by_frequency_cm-1": {"0 to 100": 65, "100 to 200": 16, "200 to 300": 6, "300 to 400": 3, "400 to 500": 1, "500 to 600": 1, "600 to 700": 2, "700 to 800": 2, "over 800": 4}, "percent_of_heat_by_branch": {"1": 9, "2": 22, "3": 9, "4": 12, "5": 6, "6": 4, "7 to 72": 39}, "modes_that_carry_the_most_heat": [{"branch": 2, "at": "q = (1/9, 0, 0)", "equivalent_wavevectors": 2, "frequency_cm-1": 24, "speed_km_per_s": 2.9, "lifetime_ps": 35, "percent_of_heat": 3.9}, {"branch": 2, "at": "q = (0, 1/7, 0)", "equivalent_wavevectors": 2, "frequency_cm-1": 23, "speed_km_per_s": 2.6, "lifetime_ps": 31, "percent_of_heat": 3.2}, {"branch": 4, "at": "q = (1/9, 0, −1/5)", "equivalent_wavevectors": 2, "frequency_cm-1": 42, "speed_km_per_s": 4.8, "lifetime_ps": 7.7, "percent_of_heat": 2.3}, {"branch": 4, "at": "q = (1/9, 1/7, −1/5)", "equivalent_wavevectors": 4, "frequency_cm-1": 49, "speed_km_per_s": 4.2, "lifetime_ps": 4.7, "percent_of_heat": 2.0}, {"branch": 2, "at": "q = (0, 1/7, 1/5)", "equivalent_wavevectors": 4, "frequency_cm-1": 27, "speed_km_per_s": 2.6, "lifetime_ps": 9.6, "percent_of_heat": 1.5}, {"branch": 4, "at": "q = (1/9, 0, 0)", "equivalent_wavevectors": 2, "frequency_cm-1": 43, "speed_km_per_s": 4.5, "lifetime_ps": 5.2, "percent_of_heat": 1.4}, {"branch": 2, "at": "q = (1/9, 1/7, −1/5)", "equivalent_wavevectors": 4, "frequency_cm-1": 32, "speed_km_per_s": 2.7, "lifetime_ps": 8.2, "percent_of_heat": 1.4}, {"branch": 1, "at": "q = (0, 1/7, 1/5)", "equivalent_wavevectors": 4, "frequency_cm-1": 20, "speed_km_per_s": 2.5, "lifetime_ps": 8.3, "percent_of_heat": 1.2}], "heat_capacity_weighted_anharmonic_linewidth_percent_of_frequency": 4.3, "cubic_forces_at_classical_thermal_displacements_percent_of_harmonic": 14, "four_phonon_percent_of_heat_carrying_phonons_scattering": 10, "tunnelling_percent_of_conductivity": 26}, "ground_state": {"method": "r²SCAN", "program": "our DFT code", "energy_above_hull_meV_per_atom": 0, "magnetic_order_without_4f_moments": "none"}, "notes_on_the_results": {"notes": ["The direction of the lowest principal value lies along b.", "The conductivity would be 9% higher without four-phonon scattering, and 1% lower in the relaxation-time approximation.", "Our own correction for the longest sound waves, which phono3py's mesh samples poorly, gives 8% of the conductivity.", "The grains' walls are taken to scatter every phonon. The conductivity in grains includes 0.44 W/(m K) of tunnelling, which was calculated again with the walls' scattering added to the modes' widths. The values by axis within one grain include tunnelling.", "Tunnelling isn't calculated again for the mean values without four-phonon scattering and with one isotope of each element, but is held at 0.44 W/(m K).", "By the fitted force constants, the lowest optical mode at Γ is 27 cm⁻¹, with 50% of its kinetic energy on W, 33% on O (16% on O4 and 13% on O3) and 16% on Er; and the lowest mode of the waves that double the cell, at q = (0, 1/2, 0), is 28 cm⁻¹, with 54% of its kinetic energy on W, 23% on Er and 19% on O (10% on O4). Under 40 cm⁻¹ the fit can be off by tens of cm⁻¹, and can hide a weak instability. A mode can be low because its atoms are heavy, so these shares needn't show which atom is held most loosely.", "At 300 K its phonons are strongly damped. Heat then also shifts their frequencies, which is left out, and can change the value by a third or more.", "A separate calculation of its harmonic spectrum, by frozen waves, found no imaginary mode at its own wavevectors."]}, "run_times": {"this_property": ["Drawing of randomly displaced supercells: 2 s on 4 vCPUs (AMD EPYC).", "Our DFT code, r²SCAN single point, 74 runs: from 8 s (96 atoms, 4 k-points) to 28 s (120 atoms, 6 k-points) on 16 vCPUs (AMD EPYC), summing to 21 min.", "Our DFT code, r²SCAN DFPT permittivity and Born charges with their ground state (24 atoms, 36 k-points): 2.0 min on 16 vCPUs (AMD EPYC).", "phono3py and FourPhonon, phonon Boltzmann transport with three-phonon scattering and randomly sampled four-phonon processes, after a fit of force constants to given forces (24 atoms, 315 three-phonon q-points): 9.8 min on 16 vCPUs (AMD EPYC).", "Together these used 8.8 vCPU-hours."]}}